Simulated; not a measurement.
{"formula": "RbCdCrBr6", "space_group": "P312", "property": "refractive index and optical absorption", "method": {"name": "r²SCAN+U+rVV10 by independent particles, moved to HSE06's gap, without excitons, local fields, phonons or spin–orbit coupling", "program": "dft", "known_error": "We have no test on magnets, and in our tests on 54 other crystals with direct gaps over 1.2 eV, it missed the refractive index measured below the gap by 3% on average."}, "notes": ["In a magnet one shift for all transitions is crude, and those within an ion's own shell, which colour many such crystals, are missing.", "The onsets share the error of HSE06's gap. In our tests on 44 magnetic insulators of 3d metals, HSE06 missed the measured gap, mostly an edge of absorption, by 0.7 eV on average, and was usually too wide.", "Coordinates of k are in the reciprocal axes of the conventional cell.", "The remaining notes are on the crystal's structure and ground state.", "In our tests on five chlorides and bromides, the gap in r²SCAN with a U was up to 1.5 eV too narrow.", "r²SCAN+U+rVV10 can choose the wrong magnetic order, or give one to a crystal that really has none."], "caution": "The crystal's structure or ground state is in some doubt; see the notes after the results.", "values": {"refractive_index_at_long_wavelengths": 1.86, "electronic_permittivity": 3.47, "refractive_index_at_589_nm": 1.93, "refractive_index_at_589_nm_by_polarisation": {"across c": 1.95, "along c": 1.9}, "birefringence_at_long_wavelengths": 0.038, "birefringence_at_589_nm": 0.049, "abbe_number": 15, "onset_of_direct_absorption_at_1_per_μm_eV": 3.29, "onset_above_band_gap_eV": 0.1, "onset_of_direct_absorption_at_10_per_μm_eV": 3.41, "direct_absorption_at_589_nm_per_μm": 0, "efficiency_of_an_ideal_solar_cell_0.5_μm_thick_by_direct_absorption_percent": 2.2}, "structure": {"cell": {"a": 6.845, "c": 7.476}, "sites": [["Rb", "1a", 0, 0, 0], ["Cd", "1d", "1/3", "2/3", 0.5], ["Cr", "1f", "2/3", "1/3", 0.5], ["Br", "6l", 0.3783, 0.0263, 0.3008]], "relaxed_in": "r²SCAN+U+rVV10 (U = 1 eV on Cr)", "starting_structure": "a calculated one from the Alexandria database"}, "ground_state": {"method": "r²SCAN+U+rVV10", "program": "dft", "energy_above_hull_meV_per_atom": 52, "magnetic_order": "ferromagnetic", "kind_of_order_is_decided_in_this_method": false}, "notes_on_the_results": {"notes": ["Every transition is moved up by 0.93 eV, which makes the least direct gap 3.26 eV, as in HSE06. The band gap in HSE06 is 3.19 eV, and without phonons nothing is absorbed between the two.", "The transition across r²SCAN+U+rVV10's least direct gap, at a point near k = (0.33, 0.33, 0.16), is forbidden or nearly so: its Kane energy 2|p|²/m is under 0.01 eV. The first transition at that point whose mean Kane energy is 1 eV or more lies 2.03 eV higher.", "The polarisations' onsets lie close together: their spread, from where one reaches 1 per μm to where all do, is 0.01 eV.", "Up to 10 eV, the mean ε₂, smoothed by 0.1 eV, has 5 peaks, of which the lowest in energy and the most prominent are 1.3 at 3.5 eV, 1.8 at 4.3 eV, 4.2 at 5.4 eV and 3.3 at 6.9 eV.", "Sunlight (AM1.5G) offers 1.1 mA/cm² above the band gap of 3.19 eV, of which a film 500 nm thick on a mirror, with no reflection at its front, absorbs 0.8 by direct transitions. With only the radiative loss of a perfect absorber with that gap, a film's efficiency would be 2.2%.", "The remaining notes are on the crystal's structure and ground state.", "The magnetic order is undecided, since the lowest states are too close to rank with confidence."]}, "run_times": {"this_property": ["HSE06 single point with band energies (9 atoms, 3×3×3 k-mesh, bands at 6 k-points, spin-polarised): 1.9 min on 16 vCPUs (Intel Xeon).", "r²SCAN+U+rVV10 single point with independent-particle optics (9 atoms, 192 k-points, 102 bands, k·p interpolation between the k-points, spin-polarised): 65 s on 16 vCPUs (Intel Xeon).", "r²SCAN+U+rVV10 single point with independent-particle optics (9 atoms, 192 k-points, 1 k-point for the optics, 24 empty bands, spin-polarised): 61 s on 16 vCPUs (Intel Xeon).", "Together these used 65 vCPU-minutes."]}}